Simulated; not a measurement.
{"formula": "Y8Pd2Au", "space_group": "C2/m", "property": "orbital make-up of the electronic states", "method": {"name": "r²SCAN, with Löwdin's projections of the states", "program": "our DFT code", "known_error": "In our tests on 61 crystals, our DFT code and VASP agreed within 0.05 eV on a centre and 1 point on a share nine times in ten, but another choice of orbitals often changes a share by 10 to 60% of itself, and typically moves a centre by 0.1 eV, or by 0.3 for an early metal's d and 0.7 for a metal's p."}, "notes": ["Our DFT code projects the states on free atoms' orbitals, made orthogonal by Löwdin's method, and our own script averages over energy, so counts and shares are approximate.", "A shell's centre is the mean energy of the middle 80% of its filled states, over all its element's atoms, and its marks are the means around their 10% and 90% points. Its count includes its share of the bonds, so a formally empty shell has one too.", "Energies are from the Fermi level, and states are counted down to −12 eV, or −17 for Y 4d. A shell may have gaps between its marks, so its centre is a mean and needn't be a level. Weight in a distant band can pull a mark far out, and the centre too.", "Densities of states are of both spins, and are converged to about 5%, except beside narrow peaks and in dips. Those at the Fermi level are averaged over about 0.1 eV, so beside a steep edge they take in its tail.", "The rest of the states lies in shells that aren't named, such as most elements' outer s, or in no orbital, as between the atoms. Most metals' empty p shells aren't projected on, so their neighbours' counts and shares take in part of that weight.", "The d shell of Y is wide enough to take in part of the neighbours' states, so its weight in the filled states and at the Fermi level can be too high.", "These states are calculated without spin–orbit coupling, which would split Au 5d."], "caution": "The crystal's structure or ground state is in some doubt; see the notes after the results.", "structure": {"cell": {"a": 17.877, "b": 5.144, "c": 6.775, "beta": 106.83}, "sites": [["Y", "4i", 0.0916, 0, 0.4577], ["Y", "4i", 0.1721, 0, 0.9879], ["Y", "4i", 0.2969, 0, 0.6658], ["Y", "4i", 0.4658, 0, 0.2133], ["Pd", "4i", 0.32, 0, 0.2729], ["Au", "2a", 0, 0, 0]], "relaxed_in": "r²SCAN", "starting_structure": "a calculated one from the Alexandria database"}, "values": {"filled_shells": {"Y 4d": {"electrons_per_atom": 2.0, "centre_eV": -1.35, "lower_mark_eV": -3.8, "upper_mark_eV": -0.2}, "Pd 4d": {"electrons_per_atom": 9.2, "centre_eV": -3.42, "lower_mark_eV": -3.7, "upper_mark_eV": -3.0}, "Au 5d": {"electrons_per_atom": 9.5, "centre_eV": -5.03, "lower_mark_eV": -5.1, "upper_mark_eV": -4.9}}, "states_at_the_fermi_level_per_eV_per_atom": 0.98, "mean_states_per_eV_per_atom_in_ranges_from_the_fermi_level": {"−1.5 to 0 eV": 0.81, "−0.3 to 0 eV": 1.09, "0 to 0.3 eV": 0.89, "0 to 1.5 eV": 1.05}, "shares_at_the_fermi_level_percent": {"Y 4d": 77, "Pd 4d": 3, "Au 5d": 1, "the rest": 18}, "states_at_the_fermi_level_per_eV_per_atom_of_its_element": {"Y 4d": 1.04, "Pd 4d": 0.16, "Au 5d": 0.15}}, "ground_state": {"method": "r²SCAN", "program": "our DFT code", "energy_above_hull_meV_per_atom": 67, "magnetic_order": "ferromagnetic"}, "notes_on_the_results": {"notes": ["Within 1.5 eV of the Fermi level the density of states, per eV and atom and averaged over about 0.1 eV, is highest (1.63) at +1.40 eV. Within 1.5 eV of the Fermi level it is lowest (0.39) at −1.30 eV.", "The remaining notes are on the crystal's structure and ground state.", "DFT often gives a metal weak moments that the real one lacks, so this one's may not be real."]}, "run_times": {"this_property": ["Our DFT code, r²SCAN single point with density of states (11 atoms, 294 k-points, 1,690-point k-mesh for the density of states, spin-polarised): 2.9 min on 16 vCPUs (AMD EPYC)."]}}